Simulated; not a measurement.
{"formula": "Ra2YbAg5S6", "space_group": "C2/m", "property": "orbital make-up of the electronic states", "method": {"name": "r²SCAN, with Löwdin's projections of the states", "program": "our DFT code", "known_error": "In our tests on 61 crystals, our DFT code and VASP agreed within 0.05 eV on a centre and 1 point on a share nine times in ten, but another choice of orbitals often changes a share by 10 to 60% of itself, and typically moves a centre by 0.1 eV, or by 0.3 for an early metal's d and 0.7 for a metal's p."}, "notes": ["Our DFT code projects the states on free atoms' orbitals, made orthogonal by Löwdin's method, and our own script averages over energy, so counts and shares are approximate.", "A shell's centre is the mean energy of the middle 80% of its filled states, over all its element's atoms, and its marks are the means around their 10% and 90% points. Its count includes its share of the bonds, so a formally empty shell has one too.", "Energies are from the Fermi level, and states are counted down to −12 eV, or −17 for Yb 5d and S 3p. A shell may have gaps between its marks, so its centre is a mean and needn't be a level. Weight in a distant band can pull a mark far out, and the centre too.", "Densities of states are of both spins, and are converged to about 5%, except beside narrow peaks and in dips. Those at the Fermi level are averaged over about 0.1 eV, so beside a steep edge they take in its tail.", "The rest of the states lies in shells that aren't named, such as most elements' outer s, or in no orbital, as between the atoms. Most metals' empty p shells aren't projected on, so their neighbours' counts and shares take in part of that weight.", "The empty d shell of Ra is projected on for the shares, and not for the counts.", "The d shells of Ra and Yb are wide enough to take in part of the neighbours' states, so their weight in the filled states and at the Fermi level can be too high.", "These states are calculated without spin–orbit coupling, which would split Yb 4f.", "The remaining notes are on the crystal's structure and ground state.", "Nearly all the compounds of Ra from which the hull is built are copies of like elements' compounds, so a missing competing phase is likelier than usual.", "r²SCAN binds trivalent Yb too weakly, by about 0.6 eV for each Yb atom beyond its usual error, and divalent YbCl₂ by 0.4, in our tests against measurement. It also puts Yb's filled 4f levels too high, which narrows the gap of a compound of divalent Yb or closes it.", "r²SCAN can give a metal moments that are too large, or that the real one lacks, and can choose the wrong order."], "caution": "The crystal's structure or ground state is in some doubt; see the notes after the results.", "values": {"filled_shells": {"Ag 4d": {"electrons_per_atom": 9.8, "centre_eV": -3.51, "lower_mark_eV": -4.7, "upper_mark_eV": -1.7}, "Yb 5d": {"electrons_per_atom": 1.9, "centre_eV": null, "lower_mark_eV": null, "upper_mark_eV": -1.3}, "Yb 4f": {"electrons_per_atom": 13.4, "centre_eV": -1.32, "lower_mark_eV": -2.0, "upper_mark_eV": -0.7}, "S 3p": {"electrons_per_atom": 5.1, "centre_eV": -2.4, "lower_mark_eV": -4.7, "upper_mark_eV": -0.5}}, "states_at_the_fermi_level_per_eV_per_atom": 0.42, "mean_states_per_eV_per_atom_in_ranges_from_the_fermi_level": {"−1.5 to 0 eV": 1.16, "−0.3 to 0 eV": 0.54, "0 to 0.3 eV": 0.24, "0 to 1.5 eV": 0.049}, "shares_at_the_fermi_level_percent": {"Yb 4f": 52, "S 3p": 32, "Ag 4d": 13, "Ra 6d": 1, "the rest": 2}, "states_at_the_fermi_level_per_eV_per_atom_of_its_element": {"Ag 4d": 0.15, "Ra 6d": 0.034, "Yb 5d": 0.027, "Yb 4f": 3.09, "S 3p": 0.32}}, "structure": {"cell": {"a": 14.174, "b": 4.225, "c": 11.184, "beta": 94.05}, "sites": [["Ag", "2a", 0, 0, 0], ["Ag", "4i", 0.022, 0, 0.2523], ["Ag", "4i", 0.36, 0, 0.0429], ["Ra", "4i", 0.252, 0, 0.7042], ["Yb", "2d", 0, 0.5, 0.5], ["S", "4i", 0.123, 0, 0.4526], ["S", "4i", 0.1582, 0, 0.0925], ["S", "4i", 0.42, 0, 0.2638]], "relaxed_in": "r²SCAN", "starting_structure": "a guess, made by putting other elements into another crystal's structure, with its cell estimated from like compounds, by learned potentials and a fit to DFT's volumes"}, "ground_state": {"method": "r²SCAN", "program": "our DFT code", "energy_above_hull_meV_per_atom": 0, "magnetic_order": "ferromagnetic", "kind_of_order_is_decided_in_this_method": false}, "notes_on_the_results": {"notes": ["Part of Yb 5d lies far down, among the s bands, which pull its lower mark down to −12.4 eV, and can pull its centre too, which comes out at −4.87 eV, so neither is given as a value.", "Within 1.5 eV of the Fermi level the density of states, per eV and atom and averaged over about 0.1 eV, is highest (2.67) at the lower end of that range. Within 1.5 eV of the Fermi level it is lowest (0.000) at +1.10 eV.", "The remaining notes are on the crystal's structure and ground state.", "The magnetic order is undecided, since an order that lay near or below parallel spins in rougher runs has no final run on this structure.", "Relaxing the crystal in its magnetic order failed or led to another order, so its structure is not its own minimum.", "The ground state's Fermi level lies about 0.2 eV below a gap of about 1.7 eV, with 1 hole between them for every 14 atoms.", "With an open 4f shell on Yb, the crystal may really have a gap: in our tests r²SCAN left none in NaYbS₂, to which HSE06 gave 2.2 eV."]}, "run_times": {"this_property": ["Our DFT code, r²SCAN single point with density of states, with its SCF unconverged, 2 runs (28 atoms, 9×9×9 k-mesh, 16×16×16 k-mesh for the density of states, spin-polarised): 72 min to 2.3 h each on 32 vCPUs (Intel Xeon).", "Our DFT code, r²SCAN single point with density of states, out of memory, 2 runs (28 atoms, 9×9×9 k-mesh, 16×16×16 k-mesh for the density of states, spin-polarised): 6 to 8 s each on 32 vCPUs (Intel Xeon).", "Our DFT code, r²SCAN single point with density of states, 2 runs (28 atoms, 9×9×9 k-mesh, 16×16×16 k-mesh for the density of states, spin-polarised): 3.0 to 3.8 h each on 32 vCPUs (Intel Xeon).", "Together these used 329 vCPU-hours.", "Of these, the runs added for the analysis of the shells (methods run: r²SCAN) used 160 vCPU-hours.", "Of these, the runs added for the analysis of the Fermi level (methods run: r²SCAN) used 170 vCPU-hours.", "A calculation may also rest on runs that weren't added for it."]}}